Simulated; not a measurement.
{"formula": "Sr2O(OH)2", "space_group": "P-3m1", "property": "relaxed structure and formation energy", "method": {"name": "r²SCAN+rVV10", "program": "dft", "known_error": "On layered crystals in our tests, it missed measured formation enthalpies by 0.08 eV per atom and volumes by 1.9% on average. Its competing phases and elements may have used any of our builds. Put on one zero, their energies agreed within 0.13 meV per atom in nine of ten, but about one magnetic run in fifty ended in another state."}, "notes": ["A learned potential took the relaxation's first steps, and DFT finished it. No distortion of lower symmetry was looked for, except any that an order of spins or orbitals brings, so the crystal may be unstable against one.", "The hull is built from a list of measured and predicted phases of these elements, in the same method. Most of those were relaxed by a learned potential and then loosely by DFT, which in a few left the potential's cell as it was.", "The formation energy leaves out zero-point energy, which matters with so much hydrogen.", "A label such as O1 counts that element's sites, in the structure's order.", "The formation energy is relative to fcc Sr (ferromagnetic in r²SCAN+rVV10, unlike the real metal; the moments lower that metal by about 8 meV per Sr atom), O₂ molecules and H₂ molecules.", "Our list of phases has no other structure of this formula, so none was compared.", "The gap in r²SCAN+rVV10 is typically 20 to 30% too narrow, by our tests."], "values": {"formation_energy_eV_per_atom": -2.26, "energy_above_hull_meV_per_atom": 47, "cohesive_energy_eV_per_atom": 4.7, "band_gap_eV": 3.98, "gap_is_direct": true, "least_direct_gap_eV": 3.98, "density_g_per_cm3": 3.75, "volume_Å3_per_atom": 14.23, "magnetic_order": "none", "dimensions_of_bonding": 2, "is_polar": false, "nearest_neighbours_Å": {"O–H": 0.96, "Sr–O": 2.49}, "neighbours": {"Sr": "6 O (3 at 2.49 and 3 at 2.61 Å) [SrO₆ octahedron, angles 86 to 97°]", "O1": "6 Sr at 2.61 Å", "O2": "1 H at 0.96 Å and 3 Sr at 2.49 Å", "H": "1 O at 0.96 Å, facing 3 O at 2.85 Å (O–H···O 131°, beyond van der Waals contact)"}, "shortest_distances_of_other_pairs_Å": {"Sr–Sr": 3.65}, "lowest_mixture_of_other_formulas": [{"formula": "Sr(OH)2", "space_group": "Pnma", "share_of_atoms": 0.714, "formation_energy_eV_per_atom": -2.013, "structure_is_from": "the Materials Project"}, {"formula": "SrO", "space_group": "Fm-3m", "share_of_atoms": 0.286, "formation_energy_eV_per_atom": -3.043, "structure_is_from": "the Materials Project"}], "energy_above_that_mixture_meV_per_atom": 47}, "structure": {"cell": {"a": 3.733, "c": 8.255}, "sites": [["Sr", "2d", "1/3", "2/3", 0.1781], ["O", "1a", 0, 0, 0], ["O", "2d", "1/3", "2/3", 0.6714], ["H", "2d", "1/3", "2/3", 0.5549]], "relaxed_in": "r²SCAN+rVV10", "before_relaxation": {"source": "a calculated one, made by putting other elements into a structure from the Materials Project or the Crystallography Open Database and relaxing it with the learned potential PET-OMat", "space_group": "P-3m1", "cell": {"a": 3.8, "c": 8.57}, "sites": [["Sr", "2d", "1/3", "2/3", 0.1721], ["O", "1a", 0, 0, 0], ["O", "2d", "1/3", "2/3", 0.6836], ["H", "2d", "1/3", "2/3", 0.5703]]}}, "notes_on_the_results": {"notes": ["Through its 6 O, Sr shares edges with 9 Sr, and corners with 3 Sr (Sr–O–Sr 180°).", "The strongest bonds, judged by their lengths, form layers, and the shortest contact between those is H–H at 2.34 Å. Between atoms other than H it is O–O at 3.56 Å.", "No moments survive from a start with parallel spins.", "The band gap is direct, at Γ."]}, "run_times": {"relaxation_and_ground_state": ["r²SCAN+rVV10 single point (7 atoms, 108 k-points, spin-polarised): 7 s on 4 vCPUs (Intel Xeon).", "r²SCAN+rVV10 relaxation, 2 runs (7 atoms): 6 s (450 k-points, 2 steps) and 9 s (108 k-points, 9 steps) on 4 vCPUs.", "r²SCAN+rVV10 single point with band energies, 2 runs (7 atoms, 108 k-points): 5 s (bands at 4 k-points) and 13 s (bands at 99 k-points) on 4 vCPUs (Intel Xeon).", "Together these used 2.7 vCPU-minutes."]}}